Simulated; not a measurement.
{"formula": "Ca2MgAg3", "space_group": "P-3m1", "property": "optical response and colour of a metal", "method": {"name": "r²SCAN", "program": "dft", "known_error": "In our tests on 21 metals, its reflectance near 633 nm missed the measured one by 4 percentage points in the median, but by 19 to 28 in copper, TiN and AuAl₂, and in an earlier test by 38 in VN."}, "notes": ["The spectrum is that of independent particles, without local fields or spin–orbit coupling. The free electrons' damping isn't calculated, but taken as 0.1 eV. The transitions between bands are smeared by 0.1 eV, and their lifetimes, which would smooth peaks and dips, are left out.", "A reflectance is a flat surface's at normal incidence, and the colour is that of its mirror reflection in daylight. They and ε are means over polarisations. The film is free-standing and has that mean ε, and the sunlight is AM1.5G. The sphere is far smaller than the wavelength, and a value for a range is a mean over photon energy.", "r²SCAN puts the filled d bands of Ag too high, so any transitions from them begin too low, in a true metal by some tenths of an eV.", "The lowest plasmon is taken as the first energy at which ε₁ rises through zero with an ε₂ under 2, or under 5 if that zero is sharp. The strongest peak of energy loss can lie far higher."], "caution": "The crystal's structure or ground state is in some doubt; see the notes after the results.", "structure": {"cell": {"a": 5.071, "c": 12.297}, "sites": [["Ca", "1a", 0, 0, 0], ["Ca", "1b", 0, 0, 0.5], ["Ca", "2d", "1/3", "2/3", 0.1789], ["Mg", "2d", "1/3", "2/3", 0.6641], ["Ag", "2c", 0, 0, 0.2563], ["Ag", "2d", "1/3", "2/3", 0.4268], ["Ag", "2d", "1/3", "2/3", 0.9047]], "relaxed_in": "r²SCAN", "starting_structure": "a calculated one from the Alexandria database"}, "values": {"unscreened_plasma_energy_of_free_electrons_eV": 4.83, "polarisation_of_plasmon_and_onset": "none, as they are those of the mean ε", "lowest_plasmon_eV": 7.54, "interband_onset_eV": null, "reflectance_percent": {"450 nm": 71, "550 nm": 83, "633 nm": 85, "650 nm": 85}, "permittivity_at_633_nm": {"ε1": -15, "ε2": 5.3}, "interband_ε2": {"0.5 eV": 115, "0.75 eV": 52, "1 eV": 30, "1.25 eV": 19, "1.5 eV": 11, "2 eV": 4.7, "3 eV": 2.2, "5 eV": 3.3}, "plasmonic_quality_−ε1/ε2_at_633_nm": 2.8, "colour_CIELAB": {"L*": 93, "a*": -1, "b*": 8, "C*": 8}, "sunlight_absorbed_by_an_opaque_piece_percent": 18, "daylight_through_a_10_nm_film_percent": 52, "width_of_hyperbolic_range_eV": 0.0, "absorption_of_a_small_sphere_in_water_um2_per_um3": {"400 to 700 nm": 45, "700 to 1350 nm": 2.3}, "mean_interband_ε2_from_800_to_2500_nm": 38}, "ground_state": {"method": "r²SCAN", "program": "dft", "energy_above_hull_meV_per_atom": 40, "magnetic_order": "none"}, "notes_on_the_results": {"notes": ["The mean ε₁ first rises through zero at 4.36 eV, but with an ε₂ of 3.0 that is too damped to count as a plasmon. With such a loss a zero counts only if its width is under a fifth of its energy, and this one's width is 2.74 eV. The lowest zero that is sharp, or has little loss, is the plasmon at 7.54 eV. By axis, the lowest plasmons are: 7.59 eV (a zero at 4.31 eV is too damped) across c and 7.46 eV (a zero at 4.44 eV is too damped) along c.", "Up to 8 eV, the mean ε₂ of the transitions between bands has a local peak of 3.6 at 5.4 eV. It is already over 1 at 0.3 eV, the lowest energy that is looked at, so no onset is given. A clear window, in which it stays under 1 just above the plasmon, is looked for only where the plasmon lies under 5 eV.", "Between 0.5 and 5 eV, a small sphere of it in water absorbs with its most prominent peak at 3.16 eV, where its cross-section for each volume is 163 μm² per μm³ and ε is −3.8 + 1.8i for the polarisation that absorbs most. The sphere's plasmon needs ε₁ near −3.5 and a small ε₂.", "From 4.59 eV to 4.87 eV, ε₁ is negative for one polarisation and positive for another, and that is the widest of several such stretches. But to count as hyperbolic it has to be larger in size than ε₂ in both, and no such range is 0.05 eV wide. Within that stretch it comes nearest at 4.63 eV, where ε is 0.07 + 3.5i across c and −0.06 + 3.1i along c.", "The remaining notes are on the crystal's structure and ground state.", "Another structure of this formula, one from the Materials Project in space group P6_3/mmc, lies 14 meV per atom below the crystal."]}, "run_times": {"this_property": ["r²SCAN single point with independent-particle optics (12 atoms, 243 k-points, 186 bands, k·p interpolation between the k-points): 3.6 min on 4 vCPUs (Intel Xeon)."]}}